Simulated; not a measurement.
{"formula": "YCo", "space_group": "Pm-3m", "property": "relaxed structure and formation energy", "method": {"name": "r²SCAN", "program": "dft", "known_error": "On magnetic metals in our tests, it missed measured formation enthalpies by 0.08 eV per atom and volumes by 2% on average. Its competing phases and elements may have used any of our builds. Put on one zero, their energies agreed within 0.13 meV per atom in nine of ten, but about one magnetic run in fifty ended in another state."}, "notes": ["A learned potential took the relaxation's first steps, and DFT finished it. No distortion of lower symmetry was looked for, except any that an order of spins or orbitals brings, so the crystal may be unstable against one.", "The hull is built from a list of measured and predicted phases of these elements, in the same method. Most of those were relaxed by a learned potential and then loosely by DFT, which in a few left the potential's cell as it was.", "In our tests the cohesive energies of 22 transition metals missed by 0.4 eV per atom on average, and a compound carries its elements' errors in proportion.", "The states at the Fermi level are averaged over about 0.1 eV.", "The formation energy is relative to hcp Y (ferromagnetic in r²SCAN, unlike the real metal; the moments lower that metal by about 40 meV per Y atom) and ferromagnetic fcc Co (lower in r²SCAN than its usual form).", "r²SCAN puts the magnetic metals Cr, Fe and Co too low in energy beside many of their compounds, so one that has been made can seem unstable, most of all where that element is among its competing phases. In our tests, the formation energies of CoSb, Co₂P, Zr₂Co, HfCo₂, FeGe, FeSi and Cr₃Si lay about 0.1 to 0.2 eV per atom above measured ones, but those of Pt's alloys with Cr or Fe (CrPt₃, FePt, FePt₃ and Fe₃Pt) lay about as far below.", "r²SCAN can give a metal moments that are too large, or that the real one lacks, and can choose the wrong order."], "caution": "Some of these results are doubtful; see the notes after them.", "structure": {"cell": {"a": 3.391}, "sites": [["Y", "1a", 0, 0, 0], ["Co", "1b", 0.5, 0.5, 0.5]], "relaxed_in": "r²SCAN", "before_relaxation": {"source": "a calculated one from the Open Quantum Materials Database", "space_group": "Pm-3m", "cell": {"a": 3.348}, "sites": [["Y", "1a", 0, 0, 0], ["Co", "1b", 0.5, 0.5, 0.5]]}}, "values": {"formation_energy_eV_per_atom": -0.09, "energy_above_hull_meV_per_atom": 26, "cohesive_energy_eV_per_atom": 4.51, "band_gap_eV": 0.0, "states_at_fermi_level_per_eV_per_atom": 0.42, "unenhanced_sommerfeld_coefficient_mJ_per_K2_per_mol_of_atoms": 0.99, "density_g_per_cm3": 6.3, "volume_Å3_per_atom": 19.49, "magnetic_order": "antiferromagnetic", "kind_of_order_is_decided_in_this_method": true, "net_moment_μB_per_formula_unit": 0.0, "dimensions_of_bonding": 3, "is_polar": false, "nearest_neighbours_Å": {"Y–Co": 2.94}, "neighbours": {"Y": "8 Co at 2.94 Å and 6 Y at 3.39 Å", "Co": "8 Y at 2.94 Å and 6 Co at 3.39 Å"}, "lowest_mixture_of_other_formulas": [{"formula": "Y3Co8", "space_group": "Im-3m", "share_of_atoms": 0.688, "formation_energy_eV_per_atom": -0.14, "structure_is_by_analogy": true}, {"formula": "Y", "share_of_atoms": 0.312}], "energy_above_that_mixture_meV_per_atom": 6}, "measured": ["Measured on YCo (amorphous): saturation moment per atom 0.3 μB (film, 4.2 K)."], "notes_on_the_results": {"notes": ["The crystal lies 26 meV per atom above another structure of this formula, one from the Materials Project in space group R-3m. That structure has a formation energy of −0.116 eV per atom and 22.9 Å³ per atom, and is listed with 4 atoms in its primitive cell. On its own mesh of k-points, that structure's gap is zero in r²SCAN.", "Another structure of this formula, one from the Materials Project in space group Cmcm, lies 8 meV per atom below the crystal.", "The relaxed crystal is itself among the listed phases, one built by analogy with a form of YRh.", "In its magnetic order, a distortion strains the crystal by up to 1.5%, which is averaged out in the structure that is given."]}, "run_times": {"relaxation_and_ground_state": ["The learned potential PET-OMat, first guess at the structure, which DFT may not use (2 atoms): 8 s on 4 vCPUs (AMD EPYC).", "r²SCAN single point, 8 runs: from 5 s (2 atoms, 2,048 k-points, light settings) to 32 s (8 atoms, 512 k-points, spin-polarised, light settings) on 4 vCPUs (Intel Xeon), summing to 2.1 min.", "r²SCAN relaxation, 3 runs (spin-polarised): from 22 s (2 atoms, 2,916 k-points, 5 steps) to 24 s (2 atoms, 5,488 k-points, 4 steps) on 4 vCPUs (Intel Xeon), summing to 69 s.", "r²SCAN relaxation (4 atoms, 2,744 k-points, spin-polarised, 4 steps): 26 s on 16 vCPUs (Intel Xeon).", "r²SCAN single point (2 atoms, 2,048 k-points, spin-polarised, light settings): 10 s on 4 vCPUs (Intel Xeon).", "r²SCAN single point with band energies (4 atoms, 2,744 k-points, bands at 256 k-points, spin-polarised): 14 s on 16 vCPUs (Intel Xeon).", "Together these used 25 vCPU-minutes."]}}